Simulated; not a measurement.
{"formula": "BaAl2Ge2O8", "space_group": "C2/c", "property": "point defect", "of": {"defect": "O vacancy", "site": ["O", "8f", 0.0524, 0.1238, 0.9919]}, "method": {"name": "HSE06 supercell at one k-point, with the atoms held where r²SCAN left them after a search in PBEsol, and corrected for its size", "program": "VASP 6.6.1, with our DFT code for the band gap and the permittivities, and pydefect 0.10.1 for the correction", "known_error": "Seven anion vacancies' levels were 0.5 eV from measured ones on average."}, "notes": ["Only the nearest neighbours are listed, so longer bonds may be left out.", "The remaining notes are on the crystal's structure and ground state.", "A real form can lie above another if it is made at high pressure or temperature. DFT can also misrank two forms, as r²SCAN puts rutile above anatase, and hcp Co above bcc.", "The gap in r²SCAN is typically 20 to 30% too narrow, by our tests."], "caution": "Some of these results are doubtful; see the notes after them.", "values": {"host_band_gap_eV": 5.93, "stable_charges": [2, 0], "further_charges_may_be_stable": true, "transition_levels": [{"charges": "+2/0", "above_valence_band_eV": 2.59, "below_conduction_band_eV": 3.33}]}, "structure": {"cell": {"a": 13.64, "b": 13.405, "c": 8.829, "beta": 100.95}, "sites": [["Ba", "8f", 0.1843, 0.2497, 0.2112], ["Al", "8f", 0.0769, 0.1308, 0.5255], ["Al", "8f", 0.1367, 0.4305, 0.8914], ["Ge", "8f", 0.0769, 0.3677, 0.5228], ["Ge", "8f", 0.1389, 0.0693, 0.8946], ["O", "8f", 0.0518, 0.3742, 0.9916], ["O", "8f", 0.0524, 0.1238, 0.9919], ["O", "8f", 0.1053, 0.2489, 0.4606], ["O", "8f", 0.1226, 0.4408, 0.3889], ["O", "8f", 0.1267, 0.059, 0.3921], ["O", "8f", 0.142, 0.1192, 0.7142], ["O", "8f", 0.1425, 0.3809, 0.7107], ["O", "8f", 0.249, 0.3826, 0.9987]], "relaxed_in": "r²SCAN", "starting_structure": "a measured one from the Crystallography Open Database"}, "ground_state": {"method": "r²SCAN", "program": "our DFT code", "energy_above_hull_meV_per_atom": 8, "magnetic_order": "none"}, "notes_on_the_results": {"notes": ["Charges from +2 to 0 were calculated, in a supercell of 104 atoms whose images lie 12.1 Å apart. There, at one mean-value k-point, away from Γ, VASP relaxed ten defect structures with PBEsol, and then, with r²SCAN, the best at each charge that the defect held. A relaxation stops, often at its first step in the second functional, once it is predicted to gain under 4 meV more in the first or 8 meV in the second, and that gain is counted. One that runs out of steps may have up to 50 meV left. The size correction (after Kumagai and Oba) uses a static permittivity of 6.1 to 9.1 by axis. Of three sites it is on the one that is lowest at a charge of +2, by 0.04 and 1.21 eV in PBEsol. Its other charges were started only there, and on another site its levels may differ. Of the eight sites that O has, only three were calculated.", "VASP then ran HSE06 on three of the defect's structures and on the perfect cell, with the atoms held. Those are the states that were stable in r²SCAN or might become so, and the hybrid hasn't tested any other charge. The valence-band top is the perfect cell's highest level, moved by r²SCAN's step from its k-point to the true top, and the gap of 5.9 eV is HSE06's by our DFT code.", "As the Fermi level rises through the gap, the defect's charge goes from +2 to 0. (+2/0) lies 2.59 eV above the valence-band top and 3.33 eV below the conduction-band bottom. It takes more than one electron at once (negative U), and there the charge +1 lies 0.76 eV higher. No negative state was found to be stable in the gap.", "Counting from the valence-band top, the study from r²SCAN's energies, in the same gap, has (+2/0) at 2.57 eV.", "At a charge of +2, one Ge atom nearby moves 1.3 Å away from the site, and then has 4 O at 1.72 to 1.95 Å. At a charge of 0, its nearest Al (at first 1.74 Å away) moves about 0.2 Å inwards, and its nearest Ge (at first 1.75 Å away) moves about 0.4 Å inwards.", "No run was made at a negative charge, since the search stops where PBEsol shows no level of the defect's own for more electrons, so such a state isn't ruled out.", "HSE06 often makes so wide a gap too narrow, by a few tenths of an eV or, in the widest, by over 2 eV, so levels may lie further from one edge or both than is given, and one just inside the true gap may be missed.", "The remaining notes are on the crystal's structure and ground state.", "The crystal lies 8 meV per atom above another structure of this formula, one built by analogy with a form of BaAl₂Si₂O₈, in space group P2_1/c."]}, "run_times": {"this_property": ["Our DFT code, r²SCAN single point (52 atoms, 12 k-points): 11 s on 16 vCPUs (AMD EPYC).", "Our DFT code, HSE06 single point (52 atoms, 8 k-points): 2.9 min on 32 vCPUs (AMD EPYC).", "Our DFT code, r²SCAN single point with band energies (52 atoms, 30 k-points, bands at 4 k-points): 19 s on 16 vCPUs (AMD EPYC).", "Our DFT code, r²SCAN DFPT Γ-point phonons, permittivity and Born charges with their ground state (52 atoms, 12 k-points, further k-points of its own for the field's response): 3.9 min on 16 vCPUs (AMD EPYC).", "pydefect, finite-size charge corrections, 10 runs: 2 to 3 s each on 4 vCPUs, summing to 22 s.", "Its runs, timed or not, include those on the perfect crystal, and the semilocal search for the defect's structures."]}}